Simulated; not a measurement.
{"formula": "KPO3", "space_group": "P2_1/c", "property": "point defect", "of": {"defect": "S on O's site", "site": ["O", "4e", 0.2727, 0.5484, 0.0278]}, "method": {"name": "r²SCAN supercell at one k-point, searched from several starting structures in PBEsol, relaxed in VASP, given its energies by single points in our DFT code, corrected for its size, and set against HSE06's band edges", "program": "VASP 6.6.1 for the supercells' structures, with our DFT code for their energies, our DFT code for the band edges and the permittivity, and pydefect 0.10.1 for the correction", "known_error": "This sort of defect wasn't checked systematically, but donors' levels deeper than 0.1 eV were 0.4 eV from measured ones on average, and anion vacancies' 0.6 eV; formation energies were 0.5 eV off for Schottky and Frenkel pairs, nearly all in halides, and a like calculation of neutral oxygen vacancies was 0.8 eV off. All those tests but the oxygen vacancies' had VASP's energies for the supercells, and not our DFT code's. The cells weren't relaxed again in our DFT code, which would usually change the energies only slightly. A capture's relaxation and emission peak are more sensitive to that."}, "notes": ["The remaining notes are on the crystal's structure and ground state.", "The gap in r²SCAN is typically 20 to 30% too narrow, by our tests."], "caution": "Some of these results are doubtful; see the notes after them.", "values": {"host_band_gap_eV": 7.04, "stable_charges": [2, 0], "further_charges_may_be_stable": true, "transition_levels": [{"charges": "+2/0", "above_valence_band_eV": 1.41, "below_conduction_band_eV": 5.63}], "formation_energy_with_fermi_level_at_valence_band_top_eV": {"+2": -2.6, "+1": -1.15, "0": 0.21}, "formation_energy_with_fermi_level_in_mid_gap_eV": 0.21, "growth_for_these_energies": {"favours_the_defect": "most", "chemical_potentials_from_elements_at_0_K_eV": {"S": 0.0, "O": -2.75}, "in_equilibrium_with": ["solid K₂P₂S₆ from the Materials Project"]}, "capture_of_a_carrier": {"charge_before": 2, "captures": "electron", "zero_phonon_line_eV": 5.58, "relaxation_energy_eV": 2.92, "mean_phonon_energy_meV": 68, "huang_rhys_factor": 42.7, "classical_barrier_to_nonradiative_capture_eV": 0.61, "emission_peak_if_radiative_eV": 2.67, "emission_width_at_300_K_eV": 1.13}}, "structure": {"cell": {"a": 7.371, "b": 11.976, "c": 11.913, "beta": 114.96}, "sites": [["K", "4e", 0.0746, 0.1425, 0.4198], ["K", "4e", 0.2282, 0.082, 0.8784], ["K", "4e", 0.3056, 0.744, 0.9002], ["P", "4e", 0.2495, 0.171, 0.1769], ["P", "4e", 0.2825, 0.5715, 0.6541], ["P", "4e", 0.3914, 0.5549, 0.1638], ["O", "4e", 0.1037, 0.2379, 0.2045], ["O", "4e", 0.1526, 0.6617, 0.6644], ["O", "4e", 0.1614, 0.045, 0.1437], ["O", "4e", 0.2727, 0.5484, 0.0278], ["O", "4e", 0.2846, 0.5737, 0.2439], ["O", "4e", 0.3175, 0.2096, 0.0824], ["O", "4e", 0.36, 0.5768, 0.5576], ["O", "4e", 0.439, 0.1505, 0.3094], ["O", "4e", 0.4678, 0.5553, 0.79]], "relaxed_in": "r²SCAN", "starting_structure": "a measured one from the Crystallography Open Database"}, "ground_state": {"method": "r²SCAN", "program": "our DFT code", "energy_above_hull_meV_per_atom": 0, "magnetic_order": "none"}, "notes_on_the_results": {"notes": ["Charges from +2 to −2 were calculated, in a supercell of 120 atoms whose images lie 11.9 Å apart. There, at one mean-value k-point, away from Γ, VASP relaxed 20 defect structures with PBEsol, and then, with r²SCAN, the best at each charge that the defect held. A relaxation stops, often at its first step in the second functional, once it is predicted to gain under 4 meV more in the first or 8 meV in the second, and that gain is counted. One that runs out of steps may have up to 50 meV left. The size correction (after Kumagai and Oba) uses a static permittivity of 4.8 to 5.5 by axis. Of three sites it is on the one that is lowest at a charge of 0, by 0.26 and 0.41 eV in PBEsol. Its other charges were started only there, and on another site its levels may differ. Of the nine sites that O has, only three were calculated.", "Aligned by the mean electrostatic potential, HSE06's valence-band top lies 0.84 eV below r²SCAN's, and its conduction-band bottom 0.29 eV above r²SCAN's, whose gap is 5.90 eV with the supercell's settings. Unless it is said below, a deep level stays put while those edges move, so its depth changes by that edge's shift.", "The formation energies and levels are from single points in our DFT code with r²SCAN, at the same k-point, on the structures that VASP relaxed: the perfect cell's and the defect's at charges of +2, +1, 0, −1 and −2. The elements' energies are our DFT code's too, as the chemical potentials are. The structures, the spins, the orbitals that decide which states count and the relaxation that follows a capture are VASP's. So are r²SCAN's own gap and band edges above, and the energy by which the perfect crystal traps a carrier, which therefore compares only roughly with the energies here.", "The level (+2/0) takes more than one electron at once, but there the charge +1 lies 0.05 eV higher, so near that a negative U isn't shown.", "At a charge of 0, it has 1 P at 1.95 Å, where O had 1 P at 1.48 Å, and lies 0.4 Å off the site. At a charge of +2, it has 1 O at 1.71 Å and 1 P at 2.04 Å, where O had 1 P at 1.48 Å, and lies 1.1 Å off the site, and 3 O atoms have moved 1.0 to 1.3 Å off their sites. At a charge of −2, it has 1 P at 2.09 Å and 3 K at 2.87 to 2.99 Å, where O had 1 P at 1.48 Å and 3 K at 2.73 to 3.09 Å, and lies 1.2 Å off the site, and one O atom has moved 1.2 Å away from the defect's site.", "At a charge of +2 the defect can capture an electron from the conduction-band bottom, which frees 5.58 eV. The atoms then move, by 5.7 amu^½ Å in mass-weighted distance, and give 2.92 eV to phonons, so the emission peaks at 2.67 eV. Of that relaxation, 0.44 eV is the correction for the cell's size, mostly for the ions' polarisation beyond it. The motion and its forces are only those within the cell. By the forces that set off that motion, the phonons' mean energy is 68 meV, and so the Huang–Rhys factor is 43. That makes the band 1.05 eV wide at half its height in the cold, and 1.13 eV at 300 K. The two states' parabolas cross 0.61 eV up, which is the classical barrier to capture without light. Any error in HSE06's gap passes into these energies. This capture is at the level (+2/+1), 1.45 eV above the valence-band top and 5.58 eV below the conduction-band bottom. That isn't among the levels above, since the state at a charge of +1 misses being stable by 0.05 eV where it comes nearest. In that state, with one unpaired electron and 84% of the atoms' spin on one S and one O, it has 1 P at 2.00 Å, where O had 1 P at 1.48 Å, and lies 0.7 Å off the site, and 2 O atoms have moved 0.8 Å off their sites. Stiff modes rule the phonons' mean energy, so the Huang–Rhys factor is a lower bound. The electron is taken from its band's edge, though by this method it first traps itself in this crystal, by 1.57 eV, which would lower the zero-phonon line by as much. In our tests in GaN, this method's emission peaks were 0.15 to 0.9 eV too low.", "At a charge of −2, but for the move of the conduction-band bottom to HSE06's, electrons are bound hardly more deeply than in the perfect crystal, if at all, and may lie on the host. So that charge isn't counted. Whether a charge more negative than 0 is stable isn't known, since that turns on an energy that this method can't give.", "These numbers aren't settled, and are only for information. With the Fermi level at the valence-band top, the formation energy came out at 6.88 eV at a charge of −1 and 12.60 eV at −2. Counted from the valence-band top, the runs put the level (0/−2) at 6.20 eV.", "O₂ is taken as no richer than at 1000 K and 1 bar, and all else is at 0 K. With the Fermi level less than 1.30 eV above the valence-band top its energy is below zero, so it would form until it had pushed the Fermi level back. The supercell's shape and volume were held, and the strain around this S reaches its images, so the formation energies may be too high or too low.", "By this method, the last hole at a charge of +2 is bound hardly more deeply, if at all, than one that traps itself in the perfect crystal, which gains 1.29 eV with its self-interaction avoided. So it may belong or pass to the host, and that charge may not be stable. An electron that might trap itself beside it wasn't sought. Only the nearest neighbours are listed, so longer bonds may be left out. HSE06 often makes so wide a gap too narrow, by a few tenths of an eV or, in the widest, by over 2 eV, so levels may lie further from one edge or both than is given, and one just inside the true gap may be missed. The edges' error also passes into the formation energies of charged states, and of those with a shallow or localised carrier.", "Another form of this crystal is 5 meV per atom lower, so this one may be unstable to a distortion that this supercell can't hold."]}, "run_times": {"this_property": ["Our DFT code, r²SCAN single point (60 atoms, 12 k-points): 10 s on 16 vCPUs (Intel Xeon).", "Our DFT code, HSE06 single point with band energies (60 atoms, 6 k-points, bands at 1 k-point): 5.4 min on 32 vCPUs (AMD EPYC).", "Our DFT code, r²SCAN single point with band energies (60 atoms, 24 k-points, bands at 4 k-points): 31 s on 16 vCPUs (Intel Xeon).", "Our DFT code, r²SCAN DFPT Γ-point phonons, permittivity and Born charges with their ground state (60 atoms, 12 k-points, further k-points of its own for the field's response): 4.8 min on 16 vCPUs (Intel Xeon).", "pydefect, finite-size charge corrections, 19 runs: 2 to 3 s each on 4 vCPUs, summing to 45 s.", "Our DFT code, r²SCAN single point, 6 runs (120 atoms, 1 k-point): from 74 s to 6.0 min (spin-polarised, charged cell) on 4 vCPUs (Intel Xeon), summing to 21 min.", "Its runs, timed or not, include those on the perfect crystal, and any on an element, but not those behind its hull of competing phases."]}}